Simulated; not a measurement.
{"property": "adsorption energy", "adsorbate": "WF6", "adsorbate_name": "tungsten hexafluoride", "adsorbate_formula": "F6W", "surface": "bare rutile GeO₂(110)", "series": ["Adsorption of WF6 on the bare (110) faces of rutile oxides, changing the metal"], "definition": "The energy of the slab with one adsorbate, less those of the relaxed clean slab and the free adsorbate, so that a negative one means binding. It has no zero-point, thermal or spin–orbit term.", "method": "Plane-wave PAW DFT, with a dipole correction and Gaussian smearing of 0.01 eV, extrapolated to none. r²SCAN+rVV10 relaxed the slabs at a cutoff of 570 eV with the Γ point. rev-vdW-DF2, RPBE-D3, HSE06-D3 and ωB97M-V are self-consistent single points on those structures, at 510 eV (570 for ωB97M-V). D3 is the dftd3 library's, with zero damping for RPBE and Becke–Johnson damping for HSE06. The free adsorbate is in a box, at Γ. The DFT code's cutoffs are the middle of a smooth edge, and its single points have its search for lower electronic states. The slab's runs have no spin, and that with the adsorbate was tested for a magnetic state.", "slab": "The slab was cut from the bulk crystal, with 4 trilayers, of which the lowest 2 are held. Its back is bare and relaxed. Its cell has 96 O and 48 Ge, and one adsorbate on one side, which is 0.93 per nm².", "search": "The learned potential PET-MAD with D3 and another learned potential proposed poses from 240 starts and 48 further moves. DFT took a few steps in 9 trials, and went on to relax 3. The search was for the whole molecule, and didn't look for its reactions, whose products may lie much lower. Starts were put in contact, so a barrier may lie between the gas and a structure here.", "known_errors": "Against 25 measured energies of small molecules on bare MgO, TiO₂ and ZnO, r²SCAN+rVV10 passed our check. It missed them by 0.12 eV on average (20% of their mean), always binding too strongly, and changes between like cases by 0.08 eV (23%). The other methods' errors in the energies were 9% in rev-vdW-DF2, 17% in RPBE-D3, 24% in HSE06-D3 and 19% in ωB97M-V. None of those adsorbates had F or W, so this case counts as unchecked. In 76 adsorptions of molecules on silicon and, less often, its oxide and nitride, mostly weak ones, the mean differences from our values corrected to CCSD(T) were 8% (0.05 eV) for r²SCAN+rVV10, 10% for rev-vdW-DF2, 12% for ωB97M-V, 15% for RPBE-D3 and 17% for HSE06-D3. In 70 random cases, two searches that were at least as thorough as this one differed by over 0.05 eV in five (by up to 1.2 eV, or about 50%), and in a sixth only one of them found a minimum with the molecule whole. So a lower structure is missed in a few per cent or more. In 25 cases, 1.3 to 2 times the area moved the energy by 0.02 eV on average (1%), and 0.19 at most. In 27 cases on nine crystalline faces, a slab half as thick again moved it by 0.01 eV on average (1%) and 0.08 at most, but on rutile TiO₂(110) the thickness moved it by up to 0.3 eV (12%).", "notes": ["Binding on this face changes with the number of layers. On the bare slab, split water is bound about 0.1 eV (7%) more weakly than with five or six."], "doubts": ["Some of these results are doubtful; see the notes after them."], "adsorption_energy_eV": {"r²SCAN+rVV10": -1.01, "rev-vdW-DF2": -0.48, "RPBE-D3": -0.18, "HSE06-D3": -0.87, "ωB97M-V": -1.02}, "agreement": "The 5 functionals agree on the sign. They span 0.84 eV, or 83% of r²SCAN+rVV10's value.", "in_r²SCAN+rVV10": {"geometry": {"about": "A bond here is a distance within 0.4 Å of the sum of two covalent radii, or 0.3 Å with H.", "binding": "Its W is bonded to 1 O of the surface; 1 of its F is bonded to 1 Ge of the surface.", "bonds_to_the_surface": {"adsorbate W (which had bonds to 6 F) to surface O (which had bonds to 2 Ge)": {"ang": [2.03], "bond_index_ICOBI": [0.62]}, "adsorbate F (which had bonds to 1 W) to surface Ge (which had bonds to 5 O)": {"ang": [1.83], "bond_index_ICOBI": [0.47]}}, "height_of_its_lowest_F_over_the_outermost_O_ang": 0.55, "its_most_changed_bonds_free_and_adsorbed_ang": {"W–F": [[1.838, 2.308], [1.838, 1.85], [1.838, 1.848], [1.838, 1.843]]}, "largest_move_in_the_slab_but_for_H_ang": {"O": 0.21}, "shortest_distance_to_its_periodic_images_ang": 7.29}, "parts_of_the_energy_eV": {"straining_the_slab": 1.31, "straining_the_adsorbate": 3.7, "joining_the_two_in_those_shapes": -6.02}, "rVV10's_term_within_the_whole_eV": -0.46, "bader_charges_e": {"net_on_the_adsorbate's_atoms": -0.16, "at_its_closest_bonds_before_and_after": {"adsorbate W (which had bonds to 6 F)": [3.51, 3.43], "surface O (which had bonds to 2 Ge)": [-1.23, -1.24], "adsorbate F (which had bonds to 1 W)": [-0.58, -0.73], "surface Ge (which had bonds to 5 O)": [2.53, 2.63]}}, "dipole_of_the_free_adsorbate_debye": 0.0, "shift_of_the_vacuum_level_on_adsorption_eV": 0.29, "other_relaxed_structures": [{"binding": "Its W is bonded to 2 O of the surface; 2 of its F are each bonded to 1 Ge of the surface.", "closest_bonds": ["adsorbate W (which had bonds to 6 F) to surface O (which had bonds to 2 Ge), 2.14 Å", "adsorbate W (which had bonds to 6 F) to surface O (which had bonds to 2 Ge), 2.15 Å"], "energy_from_the_same_zero_eV": -0.84}, {"binding": "Its F is near enough to the surface's Ge for a long or partial bond.", "closest_bonds": ["adsorbate F (which had bonds to 1 W) to surface Ge (which had bonds to 5 O), 2.43 Å"], "energy_from_the_same_zero_eV": -0.79}], "structure": {"about": "In Å, from the slab's nearest atom, with z along the outward normal.", "cell_ang": [[10.619, 0.0, 0.0], [3.333, 10.083, 0.0], [0.0, 0.0, 33.0]], "adsorbate": ["W -1.31 1.57 3.18", "F -0.10 0.15 1.82", "F -1.15 2.69 4.63", "F -3.02 2.24 3.40", "F 0.34 2.30 2.81", "F -2.30 0.05 2.80", "F -0.49 0.39 4.32"], "nearest_atoms_of_the_slab": ["Ge 0.00 0.00 0.00", "O -1.69 2.34 1.33", "O 0.50 4.23 1.23", "O -4.17 0.84 1.22", "O 0.52 1.83 -0.04", "O -1.90 0.09 -0.04", "O 1.87 -0.08 0.07", "O -0.52 -1.80 0.07", "Ge -0.57 3.36 0.10", "Ge -3.02 1.61 0.10", "O 1.82 -2.52 1.27", "Ge -2.33 -1.69 -0.21", "Ge 2.34 1.68 -0.21", "O -4.08 3.24 0.14", "O -4.17 -1.60 0.09", "O 0.02 -0.03 -1.93", "O 2.83 3.45 0.09"]}}, "orbital_levels_from_the_vacuum_eV": {"about": "A thin slab's edges differ from a thick crystal's, and may be those of either face. An empty level within 1.2 eV of the vacuum is left out.", "r²SCAN+rVV10": {"clean_slab_over_the_whole_zone": {"highest_filled": -8.26, "lowest_empty": -5.97}, "free_adsorbate": {"highest_filled": -11.17, "lowest_empty": -5.23}, "with_the_adsorbate_on_the_mesh": {"highest_filled": -8.55, "lowest_empty": -6.22, "shares_of_those_on_the_adsorbate": [0.01, 0.01]}}, "HSE06": {"clean_slab_over_the_whole_zone": {"highest_filled": -9.12, "lowest_empty": -5.63}, "free_adsorbate": {"highest_filled": -12.37, "lowest_empty": -4.98}, "with_the_adsorbate_on_the_mesh": {"highest_filled": -9.47, "lowest_empty": -5.91, "shares_of_those_on_the_adsorbate": [0.01, 0.01]}}}, "notes_on_the_results": {"doubts": ["It counts as whole, but has 1 W–F bond stretched by over 18%, and so has gone part of the way to a reaction."]}, "runs_below": "They are those on the slab with its adsorbate, and any that ran out of memory. The references' had like inputs, and are left out with their warnings. The first steps were stopped after six on purpose, which the DFT code can call a failure.", "run_times": ["relaxations with a learned potential, and not DFT (151 atoms): 14 s on one shared H100.", "search for poses with the learned potential PET-MAD-S 1.6.0 and D3 (151 atoms): 1,819 s on 16 vCPUs (AMD EPYC).", "r²SCAN+rVV10 first steps from several poses in the DFT code, 3 runs (151 atoms): 170 to 1,005 s each on 8 vCPUs (AMD EPYC, Intel Xeon).", "r²SCAN+rVV10 relaxation (151 atoms): 86 s on 8 vCPUs (AMD EPYC).", "r²SCAN+rVV10 single point, 3 runs (151 atoms): 250 to 716 s each on 8 vCPUs (Intel Xeon).", "rev-vdW-DF2 and RPBE single points (151 atoms): 52 s on 8 vCPUs (AMD EPYC).", "HSE06 single point (151 atoms): 981 s on 8 vCPUs (Intel Xeon).", "ωB97M-V single point (151 atoms): 1,501 s on 8 vCPUs (AMD EPYC)."]}